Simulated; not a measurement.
{"material": "YPb₂ on 3C-SiC(001)", "family": "contacts to silicon carbide", "design": {"semiconductor": "3C-SiC", "face": "(001)", "contact": "YPb2"}, "name": "YPb₂ on 3C-SiC(001)", "semiconductor": "3C-SiC", "semiconductor_face": "(001)", "contact": "YPb2", "contact_structure": "relaxed from COD 1523371", "contact_space_group": "Cmcm", "spin": "none, so any magnetic order is left out", "terminating_element": null, "segregated_element": null, "method": "Periodic cells of alternating semiconductor and contact, each with two interfaces and its own orientation of the contact, which takes the strain. The learned potential PET-MAD chose each cell's endings and arrangement. Our DFT code then relaxed all but the semiconductor's middle in r²SCAN (PAW, 480 eV). A barrier joins r²SCAN's Fermi level to the bulk's HSE06 band edges through the electrostatic potential in that middle, with spin–orbit coupling in the valence edge. It and the interface energy are means of the cell's two interfaces. The interface energy is against the bulk semiconductor and the strained contact, whose strain energy is the learned potential's, at the chemical potentials given, which are in the middle of any range that is left free, and against the pure element for any added atoms. That with no reservoir has each cell at the potentials that favour it least, of those that the two crystals allow. A relaxation has settled once its forces are under 0.12 eV/Å and the next step promises under 0.03 eV, or once they are under 0.35 eV/Å and two steps have gained under 0.03 eV.", "check_against_measurements": {"summary": "This method failed its comparison with measurements on such contacts. Against 8 published barriers of cleanly laid or reacted contacts on bare 6H-SiC, it was 0.39 eV off (root mean square), and 0.18 eV too high on average. Seven more, on oxygen-covered 3C-SiC, were 0.71 eV too low. Over all 15, the difference between two contacts was 0.51 eV off, which is worse than the 0.41 eV of predicting none, and had the right sign in only 12 of 23 pairs that differ by 0.2 eV or more. Most compounds, and interface energies, are unchecked. The calculated gaps are 0.11 to 0.14 eV under the measured ones in Hara's thesis (Kyoto University). So these values are this method's, and aren't known to be a real contact's.", "properties": {}}, "notes": ["with one cell, the barrier is that of the arrangement found, and another search could give a different one", "every interface is clean and at 0 K; the search lets the outer 3 to 4 Å of each crystal mix, which for a reactive metal can take up most or all of the contact, as that may be only 11 Å thick", "the search is short and can miss the lowest arrangement, and the barriers have no image lowering or band bending", "the k-mesh is shifted to leave out the zone's centre, so states at a band's very edge aren't sampled; a negative barrier means that the Fermi level lies in the band, and its size is rough", "VASP supplied the band edges' small steps from the k-mesh to the true extrema, and the spin–orbit shift"], "electron_barrier_eV": 0.45, "hole_barrier_eV": 1.77, "hse06_band_gap_eV": 2.22, "interface_energy_J_per_m2": 1.58, "interface_energy_with_no_reservoir_J_per_m2": 2.46, "values_are": "means over the cells", "cells_without_a_result": 0, "barrier_standard_error_eV": 0.27, "barrier_standard_error_is": "from the 0.27 eV by which such a contact's cells usually scatter", "chemical_potentials_against_the_elements_eV": {"Si": -0.36, "C": -0.36, "Y": -0.78, "Pb": -0.39}, "cells": [{"contact_face": "(010)", "contact_strains_percent": [-3.0, -3.8], "area_angstrom2": 37.9, "formula": "C40Pb13Si44Y10", "electron_barrier_eV": 0.45, "hole_barrier_eV": 1.77, "interface_energy_J_per_m2": 1.58, "rough_electron_barriers_at_the_semiconductors_upper_and_lower_faces_from_the_field_in_its_middle_eV": [0.25, 0.65], "k_mesh": [4, 4, 1], "largest_force_eV_per_angstrom": 0.142, "relaxation_settled": true, "thickest_mixed_layer_angstrom": 0.0, "contact_atoms": 23, "contact_atoms_over_3.6_angstrom_from_the_semiconductors": 17, "structure_from_the_learned_potential": {"lattice_angstrom": [[6.157, 0.0, 0.0], [0.0, 6.157, 0.0], [3.571, 0.384, 42.389]], "species": ["Pb", "Pb", "Pb", "Pb", "Y", "Y", "Si", "Si", "Si", "Si", "C", "C", "C", "C", "Si", "Si", "Si", "Si", "C", "C", "C", "C", "Si", "Si", "Si", "Si", "C", "C", "C", "C", "Si", "Si", "Si", "Si", "C", "C", "C", "C", "Si", "Si", "Si", "Si", "C", "C", "C", "C", "Si", "Si", "Si", "Si", "C", "C", "C", "C", "Si", "Si", "Si", "Si", "C", "C", "C", "C", "Si", "Si", "Si", "Si", "C", "C", "C", "C", "Si", "Si", "Si", "Si", "C", "C", "C", "C", "Si", "Si", "Si", "Si", "C", "C", "C", "C", "Si", "Si", "Si", "Si", "Y", "Y", "Y", "Pb", "Pb", "Y", "Pb", "Y", "Y", "Pb", "Pb", "Pb", "Pb", "Pb", "Pb", "Y", "Y"], "cartesian_positions_angstrom": [[4.776, 1.72, -16.777], [1.478, 4.618, -15.201], [3.351, 0.254, -13.562], [5.75, 2.738, -13.698], [2.88, 3.236, -12.584], [0.083, 6.065, -12.172], [4.349, 1.592, -10.363], [4.36, 4.557, -10.334], [1.784, 1.602, -10.342], [1.784, 4.555, -10.301], [4.607, 0.001, -9.323], [1.54, 0.004, -9.313], [4.628, 3.067, -9.207], [1.544, 3.064, -9.185], [6.145, -0.005, -8.207], [-0.001, 3.066, -8.162], [3.088, 0.002, -8.176], [3.087, 3.064, -8.121], [6.152, 4.622, -7.1], [6.165, 1.511, -7.096], [3.086, 4.63, -7.075], [3.086, 1.512, -7.06], [1.535, 4.626, -5.989], [1.538, 1.525, -5.986], [4.624, 4.622, -5.983], [4.632, 1.532, -5.983], [1.541, -0.003, -4.889], [1.534, 3.071, -4.905], [4.618, -0.005, -4.894], [4.622, 3.076, -4.901], [3.079, 3.079, -3.81], [3.079, 0.0, -3.81], [6.157, 3.079, -3.81], [6.157, 0.0, -3.81], [3.079, 4.618, -2.721], [3.079, 1.539, -2.721], [6.157, 4.618, -2.721], [6.157, 1.539, -2.721], [4.618, 1.539, -1.633], [4.618, 4.618, -1.633], [1.539, 1.539, -1.633], [1.539, 4.618, -1.633], [4.618, 3.079, -0.544], [4.618, 0.0, -0.544], [1.539, 3.079, -0.544], [1.539, 0.0, -0.544], [0.0, 0.0, 0.544], [0.0, 3.079, 0.544], [3.079, 0.0, 0.544], [3.079, 3.079, 0.544], [0.0, 1.539, 1.633], [0.0, 4.618, 1.633], [3.079, 1.539, 1.633], [3.079, 4.618, 1.633], [1.539, 4.618, 2.721], [1.539, 1.539, 2.721], [4.618, 4.618, 2.721], [4.618, 1.539, 2.721], [1.539, 0.0, 3.81], [1.539, 3.079, 3.81], [4.618, 0.0, 3.81], [4.618, 3.079, 3.81], [3.08, 3.084, 4.898], [3.077, 0.013, 4.892], [6.155, 3.085, 4.9], [6.157, 0.008, 4.894], [6.158, 4.63, 5.996], [3.085, 4.632, 5.984], [3.076, 1.542, 5.993], [6.164, 1.54, 5.995], [1.547, 4.635, 7.075], [1.543, 1.529, 7.077], [4.618, 1.545, 7.068], [4.616, 4.633, 7.077], [1.541, 3.079, 8.158], [4.621, 3.086, 8.157], [1.541, 6.162, 8.208], [4.626, 6.17, 8.187], [3.085, 3.078, 9.225], [-0.003, 3.079, 9.226], [3.093, 6.156, 9.281], [-0.004, 6.156, 9.292], [3.11, 1.544, 10.352], [-0.012, 1.549, 10.35], [-0.012, 4.607, 10.35], [3.103, 4.611, 10.354], [4.629, 1.9, 11.438], [4.627, 4.252, 11.431], [1.544, 1.876, 11.343], [1.542, 4.272, 11.371], [3.064, 0.001, 12.914], [0.017, -0.005, 12.959], [4.632, 3.058, 14.466], [1.524, 2.932, 14.024], [4.475, 6.02, 15.779], [1.459, 5.334, 16.356], [6.396, 2.12, 17.016], [4.654, 4.692, 18.738], [1.87, 1.294, 19.674], [1.582, 4.433, 19.304], [1.316, 6.3, 22.902], [4.999, 1.749, 19.921], [2.947, 3.356, 21.866], [4.408, 6.032, 22.167], [0.114, 3.3, 23.732], [2.009, 5.155, 26.271], [5.189, 1.891, 26.453]]}, "structure_relaxed_in_r2scan": {"lattice_angstrom": [[6.157, 0.0, 0.0], [0.0, 6.157, 0.0], [3.537, 0.013, 41.017]], "species": ["Pb", "Pb", "Pb", "Pb", "Y", "Y", "Si", "Si", "Si", "Si", "C", "C", "C", "C", "Si", "Si", "Si", "Si", "C", "C", "C", "C", "Si", "Si", "Si", "Si", "C", "C", "C", "C", "Si", "Si", "Si", "Si", "C", "C", "C", "C", "Si", "Si", "Si", "Si", "C", "C", "C", "C", "Si", "Si", "Si", "Si", "C", "C", "C", "C", "Si", "Si", "Si", "Si", "C", "C", "C", "C", "Si", "Si", "Si", "Si", "C", "C", "C", "C", "Si", "Si", "Si", "Si", "C", "C", "C", "C", "Si", "Si", "Si", "Si", "C", "C", "C", "C", "Si", "Si", "Si", "Si", "Y", "Y", "Y", "Pb", "Pb", "Y", "Pb", "Y", "Y", "Pb", "Pb", "Pb", "Pb", "Pb", "Pb", "Y", "Y"], "cartesian_positions_angstrom": [[4.606, 1.574, -15.538], [1.535, 4.596, -15.479], [3.088, 0.011, -13.436], [6.17, 3.062, -13.326], [3.098, 3.098, -12.552], [0.006, 6.137, -12.264], [4.382, 1.577, -10.362], [4.379, 4.578, -10.355], [1.791, 1.582, -10.359], [1.785, 4.581, -10.362], [4.595, 0.001, -9.295], [1.564, 0.003, -9.299], [4.622, 3.076, -9.235], [1.538, 3.081, -9.238], [6.158, 0.0, -8.225], [0.002, 3.079, -8.187], [3.079, 0.001, -8.165], [3.08, 3.079, -8.147], [6.157, 4.628, -7.099], [6.158, 1.53, -7.1], [3.078, 4.624, -7.067], [3.078, 1.534, -7.067], [1.532, 4.623, -5.993], [1.532, 1.534, -5.994], [4.625, 4.623, -5.994], [4.626, 1.535, -5.994], [1.536, 0.0, -4.895], [1.535, 3.078, -4.902], [4.621, 0.0, -4.896], [4.622, 3.078, -4.902], [3.079, 3.079, -3.81], [3.079, 0.0, -3.81], [6.157, 3.079, -3.81], [6.157, 0.0, -3.81], [3.079, 4.618, -2.721], [3.079, 1.539, -2.721], [6.157, 4.618, -2.721], [6.157, 1.539, -2.721], [4.618, 1.539, -1.633], [4.618, 4.618, -1.633], [1.539, 1.539, -1.633], [1.539, 4.618, -1.633], [4.618, 3.079, -0.544], [4.618, 0.0, -0.544], [1.539, 3.079, -0.544], [1.539, 0.0, -0.544], [0.0, 0.0, 0.544], [0.0, 3.079, 0.544], [3.079, 0.0, 0.544], [3.079, 3.079, 0.544], [0.0, 1.539, 1.633], [0.0, 4.618, 1.633], [3.079, 1.539, 1.633], [3.079, 4.618, 1.633], [1.539, 4.618, 2.721], [1.539, 1.539, 2.721], [4.618, 4.618, 2.721], [4.618, 1.539, 2.721], [1.539, 0.0, 3.81], [1.539, 3.079, 3.81], [4.618, 0.0, 3.81], [4.618, 3.079, 3.81], [3.077, 3.077, 4.902], [3.078, -0.001, 4.896], [6.158, 3.077, 4.9], [6.158, -0.002, 4.895], [6.16, 4.621, 5.991], [3.076, 4.621, 5.994], [3.076, 1.533, 5.994], [6.16, 1.532, 5.991], [1.538, 4.624, 7.086], [1.537, 1.528, 7.086], [4.62, 1.527, 7.075], [4.62, 4.625, 7.075], [1.538, 3.076, 8.165], [4.624, 3.075, 8.146], [1.538, 6.154, 8.205], [4.622, 6.154, 8.184], [3.092, 3.075, 9.224], [-0.009, 3.077, 9.239], [3.092, 6.154, 9.292], [-0.011, 6.156, 9.3], [3.102, 1.552, 10.344], [-0.02, 1.551, 10.366], [-0.021, 4.604, 10.366], [3.099, 4.598, 10.341], [4.608, 1.871, 11.473], [4.605, 4.283, 11.471], [1.552, 1.849, 11.383], [1.551, 4.307, 11.383], [3.028, 0.003, 13.134], [0.028, -0.01, 13.056], [4.694, 3.044, 14.642], [1.574, 3.073, 14.076], [4.502, 6.082, 15.858], [1.419, 6.155, 16.576], [7.023, 3.066, 17.245], [4.895, 4.563, 19.59], [1.968, 1.647, 19.914], [1.834, 4.791, 19.596], [0.536, 6.297, 22.359], [4.819, 1.432, 18.524], [3.542, 3.02, 22.284], [3.672, 6.111, 22.265], [0.403, 3.217, 22.235], [2.019, 4.649, 24.738], [5.041, 1.541, 24.872]]}}], "notes_on_the_results": {"notes": ["the search could add or remove atoms at the chemical potentials given, as if from a reservoir, and the interface energy includes what that gained; had the two crystals been their only source, with pure elements left over, the same cells would give 2.46 J/m², or less if those elements reacted in turn"]}, "run_times": ["structure search with the learned potential PET-MAD (107 atoms): 561 s on 16 vCPUs (AMD EPYC).", "r²SCAN relaxation in our DFT code (107 atoms): 265 s on 16 vCPUs (Intel Xeon).", "r²SCAN single point in our DFT code (107 atoms): 285 s on 16 vCPUs (Intel Xeon)."]}